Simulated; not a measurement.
{"formula": "GeO2", "space_group": "P4_2/mnm", "property": "point defect", "of": {"defect": "C on O's site"}, "method": {"name": "HSE06 supercell at one k-point, with the atoms relaxed from where r²SCAN left them after a search in PBEsol, and corrected for its size, with r²SCAN's changes of energy in a larger supercell of 234 atoms", "program": "VASP 6.6.1, with our DFT code for the band gap and the permittivities, and pydefect 0.10.1 for the correction", "known_error": "Only two deep acceptors' levels were checked, which were 0.06 and 0.13 eV deeper than measured; those tests had no larger supercell and no relaxation in the hybrid."}, "notes": ["Charges from 0 to −2 were calculated, in a supercell of 96 atoms whose images lie 10.5 Å apart. There, at one mean-value k-point, away from Γ, VASP relaxed nine defect structures with PBEsol, and then, with r²SCAN, the best at each charge that the defect held. A relaxation stops, often at its first step in the second functional, once it is predicted to gain under 4 meV more in the first or 8 meV in the second, and that gain is counted. One that runs out of steps may have up to 50 meV left. The size correction (after Kumagai and Oba) uses a static permittivity of 10.4 to 14.1 by axis.", "Only the nearest neighbours are listed, so longer bonds may be left out.", "The remaining notes are on the crystal's structure and ground state.", "The gap in r²SCAN is typically 20 to 30% too narrow, by our tests."], "caution": "Some of these results are doubtful; see the notes after them.", "structure": {"cell": {"a": 4.411, "c": 2.87}, "sites": [["Ge", "2a", 0, 0, 0], ["O", "4f", 0.306, 0.306, 0]], "relaxed_in": "r²SCAN", "starting_structure": "a measured one from the Crystallography Open Database"}, "values": {"host_band_gap_eV": 3.76, "stable_charges": [0, -1], "further_charges_may_be_stable": true, "transition_levels": [{"charges": "0/-1", "above_valence_band_eV": 2.13, "below_conduction_band_eV": 1.62}], "capture_of_a_carrier": {"charge_before": -1, "captures": "hole", "zero_phonon_line_eV": 2.13, "relaxation_energy_eV": 0.91, "mean_phonon_energy_meV": 76, "huang_rhys_factor": 12.0, "classical_barrier_to_nonradiative_capture_eV": 0.41, "emission_peak_if_radiative_eV": 1.23, "emission_width_at_300_K_eV": 0.65}}, "ground_state": {"method": "r²SCAN", "program": "our DFT code", "energy_above_hull_meV_per_atom": 0, "magnetic_order": "none"}, "notes_on_the_results": {"notes": ["VASP then relaxed the perfect cell and three of the defect's structures in HSE06, on the same lattice. The perfect cell's atoms hardly moved. The valence-band top is the perfect cell's highest level, moved by r²SCAN's step from its k-point to the true top. The gap of 3.76 eV is HSE06's by our DFT code on r²SCAN's structure, plus the 0.02 eV by which relaxing widened it at the cell's k-point.", "With r²SCAN, VASP also relaxed the states that are stable or nearly so in a larger supercell, of 234 atoms whose images lie 13.5 Å apart, and corrected them likewise. That changed their energies by +0.01 eV at 0 and −0.04 eV at −1. HSE06 wasn't run in that cell, and its energies at those charges are given the same changes.", "As the Fermi level rises through the gap, the defect's charge goes from 0 to −1. (0/−1) lies 2.13 eV above the valence-band top and 1.62 eV below the conduction-band bottom. No positive state was found to be stable in the gap.", "Counting from the valence-band top, the study from r²SCAN's energies, in HSE06's gap of 3.74 eV on r²SCAN's structure, has (0/−1) at 2.15 eV.", "At a charge of −1, with one unpaired electron and 76% of the atoms' spin on one C, it has 3 Ge at 1.88 Å, where O had 3 Ge at 1.88 to 1.91 Å. At a charge of 0, it has 3 Ge at 1.95 Å, where O had 3 Ge at 1.88 to 1.91 Å.", "The defect's own relaxation in HSE06 gained 0.00 eV at 0, 0.00 eV at −1 and 0.01 eV at −2.", "At a charge of −1 the defect can capture a hole from the valence-band top, which frees 2.13 eV. The atoms then move, by 1.3 amu^½ Å in mass-weighted distance, and give 0.91 eV to phonons, so the emission peaks at 1.23 eV. Of that relaxation, 0.36 eV is the correction for the cell's size, mostly for the ions' polarisation beyond it. The motion and its forces are only those within the cell. By the forces that set off that motion, the phonons' mean energy is 76 meV, and so the Huang–Rhys factor is 12. That makes the band 0.62 eV wide at half its height in the cold, and 0.65 eV at 300 K. The two states' parabolas cross 0.41 eV up, which is the classical barrier to capture without light. Any error in HSE06's gap passes into these energies. Stiff modes rule the phonons' mean energy, so the Huang–Rhys factor is a lower bound. In our one test, HSE06 put the emission of C in GaN 0.6 eV too low.", "No run was made at a positive charge, since the search stops where PBEsol shows no level of the defect's own for more holes, so such a state isn't ruled out.", "HSE06 often makes so wide a gap too narrow, by a few tenths of an eV or, in the widest, by over 2 eV, so levels may lie further from one edge or both than is given, and one just inside the true gap may be missed."]}, "run_times": {"this_property": ["Our DFT code, r²SCAN single point (6 atoms, 160 k-points): 4 s on 4 vCPUs (AMD EPYC).", "Our DFT code, HSE06 single point (6 atoms, 200 k-points): 10 s on 16 vCPUs (AMD EPYC).", "Our DFT code, r²SCAN single point with band energies (6 atoms, 490 k-points, bands at 4 k-points): 6 s on 4 vCPUs (AMD EPYC).", "Our DFT code, r²SCAN DFPT Γ-point phonons, permittivity and Born charges with their ground state (6 atoms, 250 k-points, 250-point k-mesh for the density and further k-points of its own for the field's response): 24 s on 4 vCPUs (AMD EPYC).", "pydefect, finite-size charge corrections, 9 runs: 2 to 3 s each on 4 vCPUs (AMD EPYC), summing to 22 s.", "Its runs, timed or not, include those on the perfect crystal, and the semilocal search for the defect's structures."]}}